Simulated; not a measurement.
{"fragment": "Si2H6", "formula": "Si2H6", "face": "PtSi(011)", "about": "Part of a network of reactions for the thermal atomic layer deposition of PtSi on itself. The slab was cut from the crystal at rev-vdW-DF2's lattice (a = 5.657, b = 3.626, c = 5.967 Å), and is 8.2 Å thick, with its lowest 50% of atoms held and Si outermost. In rev-vdW-DF2 it had the lowest surface energy of 37 endings of 9 low-index faces that aren't polar, each in its smallest cell, at chemical potentials midway between those of the film's equilibria with its two neighbouring solids. In rev-vdW-DF2's tests of this slab with Cl, CO and an adatom, a finer k-mesh than the energies' moved an energy of adsorption by up to 0.02 eV (1.4%), and more held layers by 0.11 eV (9.7%), where the percentages are of those energies' mean size.", "method": "Plane-wave PAW DFT. rev-vdW-DF2 made the structures and vibrations, from starts that learned potentials proposed, and r²SCAN+rVV10, optB88-vdW and RPBE are single points on those structures. optB88-vdW is close kin to rev-vdW-DF2, so their agreement shows little, and RPBE has no dispersion, so it binds large fragments too weakly. A star marks what is adsorbed. Each fragment is alone in its cell on a clean face, where a film that grows is crowded and rough. Energies are electronic, with no zero-point energy unless they say so. The slab is Pt48Si48, with its lowest 48 atoms held, in a cell of 1.58 nm² by 27.5 Å, with a dipole correction. Its k-mesh is 2×2 shifted for structures and 2×2 shifted for energies, which are extrapolated from a Gaussian smearing of 0.2 eV. Each energy had a search for lower electronic states. rev-vdW-DF2's also tested for a magnet, and the other methods have spin only where it found one. Free molecules and solids were relaxed in rev-vdW-DF2 too, in cells and meshes of their own, and each method has one cutoff for them and the slab. Atoms count as bonded within 1.22 times the sum of their covalent radii plus 0.1 Å, and hollows of different stacking aren't told apart. Wavenumbers are with the slab held still, so by the reduced mass the stretch of a bond to one of its atoms is too low, by up to about half where that atom is much the lighter.", "search": "The learned potential PET-MAD relaxed 40 starts, which were made by bringing the free molecule down onto the face, so a form that lies behind a barrier isn't among them. It then tried 16 changes to the lowest. Another learned potential relaxed 96 more starts. DFT relaxed 5 of the proposed structures.", "known_errors": ["Against 9 binding energies of H, O and small molecules on Ru, Rh and Ir, derived from measurements, the mean absolute error was 0.33 eV (29% of the mean size) in rev-vdW-DF2, 0.49 (43%) in r²SCAN+rVV10, 0.33 (29%) in optB88-vdW and 0.29 (25%) in RPBE. In rev-vdW-DF2, all of them were too strong. RPBE's error is mostly that of NH₃ and two alkanes, which it binds too weakly or not at all. In rev-vdW-DF2, 7 differences between them of over 0.2 eV (0.61 on average) were 25% off, and 100% had the right sign. So rev-vdW-DF2 missed our pass mark (0.2 eV and 25%, with differences under 50% off and 85% right in sign). Trends between faces are barely tested. No measured case had a halogen, a precursor or a large ligand, or was on Mo or a compound.", "A random 75 early fragments were searched again, about three times as hard and from another seed. In rev-vdW-DF2 that found a state over 0.1 eV lower (3% of a mean formation energy) in 6 of them, by at most 0.8 eV. The larger ones among them had had about 50 to 65 starts on PET-MAD, where later ones have 112."], "adsorption_energy_eV": {"reaction": "Si2H6(g) → Si2H6*", "rev-vdW-DF2": -0.35, "r²SCAN+rVV10": -0.37, "optB88-vdW": -0.44, "RPBE": 0.22, "range": "0.66 eV, 191% of their mean size (0.09 eV without RPBE)", "signs": "differ, but only by RPBE's"}, "formation_energy_eV": {"reaction": "2 SiH4(g) → Si2H6* + H2(g)", "rev-vdW-DF2": -0.24, "r²SCAN+rVV10": -0.25, "optB88-vdW": -0.31, "RPBE": 0.34, "range": "0.65 eV, 228% of their mean size (0.07 eV without RPBE)", "signs": "differ, but only by RPBE's"}, "desorption": {"about": "Whole, by detailed balance with an ideal gas, assuming that every collision sticks with no barrier, on 15 sites a nm². It may react sooner. The adsorbate's atoms vibrate harmonically on a rigid slab, with imaginary modes and those under 50 cm⁻¹ raised to that, which understates the entropy of what is loosely bound.", "°C": [200, 300, 400], "rev-vdW-DF2_zero_point_change_on_adsorbing_eV": 0.01, "free_energy_of_adsorption_at_10_Pa_eV": {"rev-vdW-DF2": [0.71, 0.92, 1.13], "r²SCAN+rVV10": [0.7, 0.9, 1.11], "optB88-vdW": [0.62, 0.83, 1.04]}, "log10_rate_constant_per_s": {"rev-vdW-DF2": [11.6, 12.1, 12.4], "r²SCAN+rVV10": [11.4, 11.9, 12.2], "optB88-vdW": [10.7, 11.3, 11.7], "range": [0.9, 0.8, 0.7]}, "unbound_at_this_structure_or_too_weakly_bound_for_a_rate_in": ["RPBE"]}, "in_rev-vdW-DF2": {"bonded": "no bond to the slab", "bonds_to_the_slab_Å": "none, and the nearest contact is 3.23 Å", "own_bonds_Å": {"Si1–H2": 1.5, "Si1–H3": 1.5, "Si1–H4": 1.5, "Si1–Si5": 2.35, "Si5–H6": 1.49, "Si5–H7": 1.5, "Si5–H8": 1.5}, "bader_charge_e": -0.03, "bader_charges_e": {"Si1": 1.93, "H2": -0.65, "H3": -0.65, "H4": -0.65, "Si5": 1.94, "H6": -0.65, "H7": -0.64, "H8": -0.65}, "work_function_eV": {"clean": 5.07, "with_it": 5.03}, "largest_move_of_a_slab_atom_Å": 0.01, "wavenumbers_cm-1": "31 36 49 53 70 117 164 356 362 415 595 602 801 880 895 899 913 915 2123 2132 2137 2143 2146 2153", "poses_and_their_eV_above_it_on_the_structures_mesh": [["no bond to the slab", 0.0], ["no bond to the slab", 0.02]], "structure_Å": "Si1 0.00 0.00 3.08; H2 0.85 0.46 1.94; H3 0.64 0.45 4.36; H4 -1.34 0.66 2.96; Si5 -0.24 -2.34 3.11; H6 -1.07 -2.81 1.96; H7 -0.92 -2.74 4.38; H8 1.09 -3.01 3.05"}, "run_times": ["a search for a fragment's poses with the learned potential PET-MAD (104 atoms): 205 s on 16 vCPUs (AMD EPYC).", "relaxations with a learned potential, and not DFT (104 atoms): 11 s on one shared H100.", "rev-vdW-DF2 relaxation of a slab, 6 runs (96 to 104 atoms): 43 to 884 s each on 16 vCPUs (AMD EPYC, Intel Xeon).", "rev-vdW-DF2 single point on a slab, with a search for lower electronic states, 3 runs (96 to 104 atoms): 36 to 480 s each on 16 vCPUs (AMD EPYC, Intel Xeon).", "r²SCAN+rVV10 single point on a slab, with a search for lower electronic states, 2 runs (96 to 104 atoms): 139 to 158 s each on 16 vCPUs (AMD EPYC).", "optB88-vdW single point on a slab, with a search for lower electronic states, 2 runs (96 to 104 atoms): 37 to 39 s each on 16 vCPUs (AMD EPYC).", "RPBE single point on a slab, with a search for lower electronic states, 2 runs (96 to 104 atoms): 25 to 43 s each on 16 vCPUs (AMD EPYC, Intel Xeon).", "rev-vdW-DF2 force constants of an adsorbate by finite differences in the DFT code, 2 runs (104 atoms): 465 to 1,556 s each on 16 vCPUs (AMD EPYC, Intel Xeon)."]}